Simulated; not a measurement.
{"series": "The ions of ZrH₄₋ₙ(SH)ₙ, in the gas", "what_changes": "the number of H ligands that SH replaces, n", "about": "These values are gathered from the members' own records, and the series may have further members that aren't given here. A pair of members is compared in the methods that have both. The methods disagree on it if two put it in opposite orders, each by more than any stated margin, and it's otherwise too close to tell if one is within that margin. Signs are counted likewise. A percentage is null where the mean size is within the margin. Agreement between methods doesn't show that they're right.", "quantities": [{"quantity": "the vertical ionisation energy, in eV", "methods_and_checks": ["Single points in PySCF, in a triple-zeta basis with diffuse functions (quadruple zeta for CCSD(T)), on ωB97X-D3(BJ) structures, with a shared spin–orbit shift and, unless the value is vertical, zero-point energy. A member may never have been made. The check that follows covers only the members that are marked as within it. On 24 measured vertical ionisation energies of transition metals' compounds (d⁰ and d¹⁰ halides and oxides, metallocenes and two carbonyls), ωB97M-V is off by a mean of 0.22 eV (2.3%), which passes the limit of 5% that was set beforehand, as do its trends."], "members": [{"member": "ZrH4", "ωB97M-V": 10.98, "PBE0-D3(BJ)": 10.7, "r²SCAN-D4": 10.56, "B2GP-PLYP-D3(BJ)": 10.98, "CCSD(T)": 11.02}, {"member": "ZrH3(SH)", "ωB97M-V": 10.41, "PBE0-D3(BJ)": 10.12, "r²SCAN-D4": 9.98, "B2GP-PLYP-D3(BJ)": 10.39, "CCSD(T)": 10.45}, {"member": "Zr(SH)4", "ωB97M-V": 9.92, "PBE0-D3(BJ)": 9.47, "r²SCAN-D4": 9.23, "B2GP-PLYP-D3(BJ)": 9.72, "CCSD(T)": 9.89}], "agreement": {"margin": 0.05, "all methods": {"on_each_member's_sign": {"agree": 3, "disagree": 0}, "on_each_pair's_order": {"agree": 3, "disagree": 0}}, "PBE0-D3(BJ) against ωB97M-V": {"on_each_member's_sign": {"agree": 3, "disagree": 0}, "on_each_pair's_order": {"agree": 3, "disagree": 0}, "mean_difference": -0.34, "mean_absolute_difference_as_percent_of_the_mean_size": 3.3, "mean_absolute_difference_in_changes_between_members_as_percent_of_their_mean_size": 16.0}, "r²SCAN-D4 against ωB97M-V": {"on_each_member's_sign": {"agree": 3, "disagree": 0}, "on_each_pair's_order": {"agree": 3, "disagree": 0}, "mean_difference": -0.513, "mean_absolute_difference_as_percent_of_the_mean_size": 4.9, "mean_absolute_difference_in_changes_between_members_as_percent_of_their_mean_size": 25.5}, "B2GP-PLYP-D3(BJ) against ωB97M-V": {"on_each_member's_sign": {"agree": 3, "disagree": 0}, "on_each_pair's_order": {"agree": 3, "disagree": 0}, "mean_difference": -0.0733, "mean_absolute_difference_as_percent_of_the_mean_size": 0.7, "mean_absolute_difference_in_changes_between_members_as_percent_of_their_mean_size": 18.9}, "CCSD(T) against ωB97M-V": {"on_each_member's_sign": {"agree": 3, "disagree": 0}, "on_each_pair's_order": {"agree": 3, "disagree": 0}, "mean_difference": 0.0167, "mean_absolute_difference_as_percent_of_the_mean_size": 0.4, "mean_absolute_difference_in_changes_between_members_as_percent_of_their_mean_size": 6.6}}}, {"quantity": "the adiabatic ionisation energy, in eV", "methods_and_checks": ["Single points in PySCF, in a triple-zeta basis with diffuse functions (quadruple zeta for CCSD(T)), on ωB97X-D3(BJ) structures, with a shared spin–orbit shift and, unless the value is vertical, zero-point energy. A member may never have been made. Each ion has the lowest form that any start reached. Other isomers weren't searched for, and may lie lower. The check that follows covers only the members that are marked as within it. On 23 measured adiabatic ionisation energies of transition metals' compounds (small oxides, carbonyls, Cp compounds and three monofluorides), ωB97M-V is off by a mean of 0.22 eV (2.9%), which passes the limit of 5% that was set beforehand, as do its trends."], "members": [{"member": "ZrH4", "note": "ZrH4⁺ has 1 new H–H contact at a bonding distance (0.82 Å). So this value isn't comparable with an intact ion's.", "ωB97M-V": 8.24, "PBE0-D3(BJ)": 8.09, "r²SCAN-D4": 8.18, "B2GP-PLYP-D3(BJ)": 8.27, "CCSD(T)": 8.33}, {"member": "ZrH3(SH)", "note": "ZrH3(SH)⁺ has 1 new H–H contact at a bonding distance (0.78 Å). So this value isn't comparable with an intact ion's.", "ωB97M-V": 8.09, "PBE0-D3(BJ)": 7.97, "r²SCAN-D4": 7.97, "B2GP-PLYP-D3(BJ)": 8.05, "CCSD(T)": 8.14}, {"member": "Zr(SH)4", "ωB97M-V": 9.12, "PBE0-D3(BJ)": 8.89, "r²SCAN-D4": 8.86, "B2GP-PLYP-D3(BJ)": 9.03, "CCSD(T)": 9.17}], "agreement": {"margin": 0.05, "all methods": {"on_each_member's_sign": {"agree": 3, "disagree": 0}, "on_each_pair's_order": {"agree": 3, "disagree": 0}}, "PBE0-D3(BJ) against ωB97M-V": {"on_each_member's_sign": {"agree": 3, "disagree": 0}, "on_each_pair's_order": {"agree": 3, "disagree": 0}, "mean_difference": -0.167, "mean_absolute_difference_as_percent_of_the_mean_size": 2.0, "mean_absolute_difference_in_changes_between_members_as_percent_of_their_mean_size": 10.7}, "r²SCAN-D4 against ωB97M-V": {"on_each_member's_sign": {"agree": 3, "disagree": 0}, "on_each_pair's_order": {"agree": 3, "disagree": 0}, "mean_difference": -0.147, "mean_absolute_difference_as_percent_of_the_mean_size": 1.7, "mean_absolute_difference_in_changes_between_members_as_percent_of_their_mean_size": 19.4}, "B2GP-PLYP-D3(BJ) against ωB97M-V": {"on_each_member's_sign": {"agree": 3, "disagree": 0}, "on_each_pair's_order": {"agree": 3, "disagree": 0}, "mean_difference": -0.0333, "mean_absolute_difference_as_percent_of_the_mean_size": 0.6, "mean_absolute_difference_in_changes_between_members_as_percent_of_their_mean_size": 11.7}, "CCSD(T) against ωB97M-V": {"on_each_member's_sign": {"agree": 3, "disagree": 0}, "on_each_pair's_order": {"agree": 3, "disagree": 0}, "mean_difference": 0.0633, "mean_absolute_difference_as_percent_of_the_mean_size": 0.7, "mean_absolute_difference_in_changes_between_members_as_percent_of_their_mean_size": 3.9}}}, {"quantity": "the adiabatic electron affinity, in eV", "methods_and_checks": ["Single points in PySCF, in a triple-zeta basis with diffuse functions (quadruple zeta for CCSD(T)), on ωB97X-D3(BJ) structures, with a shared spin–orbit shift and, unless the value is vertical, zero-point energy. A member may never have been made. Each ion has the lowest form that any start reached. Other isomers weren't searched for, and may lie lower. The check that follows covers only the members that are marked as within it. On 36 measured adiabatic electron affinities of transition metals' compounds (mostly oxides and carbonyls, with only two halides), ωB97M-V is off by a mean of 0.20 eV (9.8%), which passes the limit of 12% that was set beforehand, as do its trends."], "members": [{"member": "ZrH4", "note": "It's within the check.", "ωB97M-V": 0.99, "PBE0-D3(BJ)": 0.95, "r²SCAN-D4": 0.97, "B2GP-PLYP-D3(BJ)": 0.87, "CCSD(T)": 0.94}, {"member": "ZrH3(SH)", "ωB97M-V": 1.22, "PBE0-D3(BJ)": 1.19, "r²SCAN-D4": 1.19, "B2GP-PLYP-D3(BJ)": 1.1, "CCSD(T)": 1.17}, {"member": "Zr(SH)4", "ωB97M-V": 1.71, "PBE0-D3(BJ)": 1.63, "r²SCAN-D4": 1.55, "B2GP-PLYP-D3(BJ)": 1.51, "CCSD(T)": 1.6}], "agreement": {"margin": 0.05, "all methods": {"on_each_member's_sign": {"agree": 3, "disagree": 0}, "on_each_pair's_order": {"agree": 3, "disagree": 0}}, "PBE0-D3(BJ) against ωB97M-V": {"on_each_member's_sign": {"agree": 3, "disagree": 0}, "on_each_pair's_order": {"agree": 3, "disagree": 0}, "mean_difference": -0.05, "mean_absolute_difference_as_percent_of_the_mean_size": 3.8, "mean_absolute_difference_in_changes_between_members_as_percent_of_their_mean_size": 6.9}, "r²SCAN-D4 against ωB97M-V": {"on_each_member's_sign": {"agree": 3, "disagree": 0}, "on_each_pair's_order": {"agree": 3, "disagree": 0}, "mean_difference": -0.07, "mean_absolute_difference_as_percent_of_the_mean_size": 5.4, "mean_absolute_difference_in_changes_between_members_as_percent_of_their_mean_size": 19.4}, "B2GP-PLYP-D3(BJ) against ωB97M-V": {"on_each_member's_sign": {"agree": 3, "disagree": 0}, "on_each_pair's_order": {"agree": 3, "disagree": 0}, "mean_difference": -0.147, "mean_absolute_difference_as_percent_of_the_mean_size": 11.2, "mean_absolute_difference_in_changes_between_members_as_percent_of_their_mean_size": 11.1}, "CCSD(T) against ωB97M-V": {"on_each_member's_sign": {"agree": 3, "disagree": 0}, "on_each_pair's_order": {"agree": 3, "disagree": 0}, "mean_difference": -0.07, "mean_absolute_difference_as_percent_of_the_mean_size": 5.4, "mean_absolute_difference_in_changes_between_members_as_percent_of_their_mean_size": 8.3}}}, {"quantity": "the peak of the total cross section for ionisation by electrons, in Å²", "methods_and_checks": ["The binary-encounter-Bethe (BEB) model, on PySCF's Hartree–Fock orbitals with its threshold moved to DFT's ionisation energy, or on G₀W₀'s levels from ωB97X-D3(BJ). Both have core potentials beyond Ne. On 1 measured peak cross section of a transition metal's compound, BEB on Hartree–Fock's levels is off by 0.30 Å² (2.0%), but that is too few to judge."], "members": [{"member": "ZrH4", "BEB on Hartree–Fock's levels": 7.1, "BEB on G₀W₀'s levels": 7.16}, {"member": "ZrH3(SH)", "BEB on Hartree–Fock's levels": 9.73, "BEB on G₀W₀'s levels": 10.7}, {"member": "Zr(SH)4", "BEB on Hartree–Fock's levels": 19.4, "BEB on G₀W₀'s levels": 21.7}], "agreement": {"BEB on G₀W₀'s levels against BEB on Hartree–Fock's levels": {"on_each_member's_sign": {"agree": 3, "disagree": 0}, "on_each_pair's_order": {"agree": 3, "disagree": 0}, "mean_difference": 1.11, "mean_absolute_difference_as_percent_of_the_mean_size": 9.2, "mean_absolute_difference_in_changes_between_members_as_percent_of_their_mean_size": 18.2}}}, {"quantity": "the mean static electronic polarisability, in Å³", "methods_and_checks": ["ωB97M-V without its VV10 term, in PySCF, with all electrons in x2c-TZVPPall and diffuse functions. The polarisability is the electronic part alone, from the dipole in small static fields. The check that follows covers only the members that are marked as within it. On 16 measured polarisabilities (of hydrides, halides, three metallocenes and OsO4), ωB97M-V is off by a mean of 0.31 Å³ (3.6%), which passes the limit of 6% that was set beforehand, as do its trends."], "members": [{"member": "ZrH4", "ωB97M-V": 7.71}, {"member": "ZrH3(SH)", "ωB97M-V": 10.6}, {"member": "Zr(SH)4", "ωB97M-V": 19.7}]}]}